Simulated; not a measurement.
{"formula": "Y3MgAu4", "space_group": "R-3m", "property": "plasma frequency and Fermi velocity", "method": {"name": "r²SCAN", "program": "The DFT code and BoltzTraP2 26.3.1", "known_error": "In our tests on 28 metals, its plasma frequencies missed the measured ones by 13% in the median and were mostly too high, most of all in the magnets Fe and FeSn, at 1.7 and 2.6 times the measured."}, "notes": ["BoltzTraP2 interpolated the bands from 826 irreducible k-points. The sums over the Fermi surface are at 300 K, without spin–orbit coupling. The plasma frequency is Drude's, unscreened. All electrons are taken to have one mean free path λ, which isn't calculated. Correlations that make electrons heavier are left out."], "structure": {"cell": {"a": 4.98, "c": 24.512}, "sites": [["Y", "3a", 0, 0, 0], ["Y", "6c", 0, 0, 0.2442], ["Mg", "3b", 0, 0, 0.5], ["Au", "6c", 0, 0, 0.1225], ["Au", "6c", 0, 0, 0.3719]], "relaxed_in": "r²SCAN", "starting_structure": "a calculated one from the Alexandria database"}, "values": {"plasma_frequency_eV": 4.33, "rms_fermi_velocity_1e5_m_per_s": 5.98, "resistivity_times_mean_free_path_1e-16_ohm_m2": 16.8, "lowest_plasma_frequency_eV": 4.0, "highest_plasma_frequency_eV": 4.48, "resistivity_times_mean_free_path_along_best_axis_1e-16_ohm_m2": 15.6, "resistivity_times_mean_free_path_along_worst_axis_1e-16_ohm_m2": 19.6}, "ground_state": {"method": "r²SCAN", "program": "dft", "energy_above_hull_meV_per_atom": 27, "magnetic_order": "none"}, "notes_on_the_results": {"notes": ["The plasma frequency is 4.48 eV in the ab plane and 4.00 along c, with a root mean square of 4.33. On their own k-mesh, these sums have 0.44 states per eV and atom at the Fermi level.", "The resistivity times λ is 15.6 × 10⁻¹⁶ Ω m² in the ab plane and 19.6 along c, with a harmonic mean of 16.8."]}, "run_times": {"this_property": ["r²SCAN single point with band energies (8 atoms, 256 k-points, bands at 58 k-points): 14 s on 4 vCPUs (AMD EPYC).", "r²SCAN single point with band energies, 6 runs (8 atoms, 256 k-points): from 8 s (bands at 132 k-points) to 19 s (bands at 826 k-points) on 16 vCPUs (AMD EPYC), summing to 71 s.", "BoltzTraP2, band interpolation and Boltzmann transport, 4 runs (8 atoms, 5 bands): from 8 s (132 irreducible k-points) to 12 s (826 irreducible k-points) on 4 vCPUs (AMD EPYC), summing to 40 s.", "Together these used 23 vCPU-minutes."]}}